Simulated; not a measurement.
{"formula": "K6AuBr5", "space_group": "C2/m", "property": "spin–orbit splittings at the band edges", "method": {"name": "r²SCAN with spin–orbit coupling", "program": "dft", "known_error": "In our tests on 11 semiconductors with no atom heavier than tellurium, r²SCAN's split-off energies were typically 5% under the measured ones (in Carrier and Wei, arXiv:cond-mat/0403409), while its gaps are usually too narrow, and its spin splittings have had only one test against measurement (Sakano et al., arXiv:1205.3005)."}, "notes": ["The bands, and so the gap, were made self-consistent with spin–orbit coupling, with no atom moved.", "The crystal has an inversion, which with time reversal keeps every level twofold, so no band's spins are split.", "Coordinates of k are in the reciprocal axes of the conventional cell.", "The remaining notes are on the crystal's structure and ground state.", "In our tests on compounds of Rh, Ir, Pd, Pt or Au with oxygen or a halogen, the gap in r²SCAN+rVV10 was typically 30 to 50% narrower than HSE06's, which may itself be too wide.", "With spin–orbit coupling a gap in r²SCAN+rVV10 is usually too narrow, so it needn't be nearer the real one than the gap without."], "structure": {"cell": {"a": 8.021, "b": 13.892, "c": 8.02, "beta": 109.47}, "sites": [["K", "4i", 0.2523, 0, 0.7488], ["K", "8j", 0.2482, 0.332, 0.7486], ["Au", "2a", 0, 0, 0], ["Br", "2d", 0, 0.5, 0.5], ["Br", "4g", 0, 0.3332, 0], ["Br", "4h", 0, 0.1658, 0.5]], "relaxed_in": "r²SCAN+rVV10", "starting_structure": "a calculated one from the Alexandria database"}, "values": {"r²SCAN_gap_without_the_coupling_eV": 4.4, "r²SCAN_gap_with_the_coupling_eV": 4.25, "valence_top_at": "near k = (0.5, 0, 0.17)", "conduction_bottom_at": "zone-boundary point k = (0, 0, 0.5)", "valence_spin_splitting_meV": 0, "valence_spin_splitting_coefficient_α_eV_Å": 0, "conduction_spin_splitting_meV": 0, "conduction_spin_splitting_coefficient_α_eV_Å": 0}, "ground_state": {"method": "r²SCAN+rVV10", "program": "dft", "energy_above_hull_meV_per_atom": 25, "magnetic_order": "none"}, "notes_on_the_results": {"notes": ["Without the coupling, the conduction edge at the zone-boundary point k = (0, 0, 0.5) has three levels within 565 meV. With it, the second pair of levels there lies 485 meV higher than the first, and the third 804 meV higher. The closest fit to one threefold level has a split-off energy of 476 meV. That doesn't count as a value, since levels so far apart may be unrelated, and fit by chance.", "Without the coupling, the valence edge isn't a threefold level that lies clear of the other bands, so it gets no split-off energy."]}, "run_times": {"this_property": ["r²SCAN single point, 2 runs (12 atoms): 10 s (3×3×3 k-mesh) and 28 s (96 k-points) on 4 vCPUs (Intel Xeon).", "r²SCAN single point with band energies, 2 runs (12 atoms, 3×3×3 k-mesh): 17 s (bands at 77 k-points) and 21 s (bands at 76 k-points) on 16 vCPUs.", "r²SCAN+SOC single point with band energies (12 atoms, 3×3×3 k-mesh, with a search for the band edges over many further k-points): 20 s on 16 vCPUs (Intel Xeon).", "Together these used 18 vCPU-minutes."]}}